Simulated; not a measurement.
{"material": "amorphous SiO₂/largely crystalline HfO₂ with an oxide layer of Ti", "family": "dipole layers between amorphous silica and largely crystalline hafnia", "design": {"dopant": "Ti", "codopant": null, "share": 50}, "added_cations_1e14_per_cm2": {"Ti": 7.26}, "method": "Learned potentials made this structure. NEP89 quenched the two films, and PET-MAD relaxed them, and then, with every mass set to 25 u, melted the middle of the stack at 5000 K, held it at 3200 K for 4.5 ps, cooled it to 1400 K in 9 ps and then to 100 K, and relaxed it. r²SCAN at 500 eV (PAW, Γ point, dipole correction) then relaxed it for up to 12 steps, towards 0.12 eV/Å. Atoms tagged 0 stayed where the potentials put them, and those tagged 2 moved as one body. The undoped stacks' and crystalline oxides' values were calculated beforehand in the DFT code, with the same PAW files. A threshold shift is the vacuum step of a blank, which is the same stack with a layer of HfO₂, less this stack's.", "check_against_measurements": "This method missed its check: for six elements, differences between mean shifts were 0.32 V off, where 0.25 was allowed and predicting no change gives 0.44. That supports a large change's direction, and not its size. The other quantities are unchecked. Measured with Ti alone, in other stacks: about +0.25 V for 1 nm of its oxide (Maeng et al., Applied Physics Letters 96, 082905, 2010).", "limits": "There is no silicon channel, gate metal or fixed charge, and the layer was put at the interface by hand. The potentials have no explicit long-range electrostatics. PET-MAD's energies favour large dipoles more than r²SCAN's do, so it probably exaggerates differences between layers. The slab's free faces can set its gap. The melt's height is fixed by an assumed volume for each oxide, which the added thickness mostly repeats.", "note": "This is one small glass. Its step scatters from glass to glass by 0.6 to 1.2 V, depending on the layer, so only the mean of many is a prediction. A state's shares are as the DFT code divides it among the atoms, and another division would give other shares.", "zero_of_the_shifts": "The blank only adds HfO₂ to HfO₂, which should shift nothing, yet its vacuum step lies 0.26 ± 0.05 V from that of the stack with no layer, for an unknown cause. So the zero of these shifts is unsure by about that much, and those from the blank were mostly more negative than the measured ones. This layer's mean shift is negative from the blank and positive from the stack with no layer, so the calculation doesn't show which way it moves a threshold.", "threshold_shift_of_all_cells_V": {"mean": -0.029, "standard_error": 0.062, "cells": 127, "mean_from_the_stack_with_no_layer": 0.234}, "r2SCAN": {"vacuum_step_hafnia_less_silica_eV": -0.539, "slab_gap_eV": 2.683, "highest_filled_state_shares": {"O": 0.95, "Si": 0.0, "Hf": 0.05, "Ti": 0.0}, "lowest_empty_state_shares": {"O": 0.19, "Si": 0.01, "Hf": 0.0, "Ti": 0.8}, "threshold_shift_V": -1.01, "largest_force_left_eV_per_angstrom": 0.109, "dopants": {"Ti": {"effective_coordination_number": 3.98, "oxygen_bond_angstrom": 1.842, "share_of_its_oxygens_on_Si": 0.52, "share_of_its_oxygens_on_Hf": 0.33}}, "Si_O_Si_bridges": 40, "oxygens_on_one_Si": 16, "O_O_bonds": 0}, "structure_from_the_learned_potentials": {"cell_angstrom": [10.5, 10.5, 29.0], "elements": "O O Si O O O O O O O Si O O O Si Si O O Si Si O O Si Si O O Si O Si Si O Si Si Si Si Si O Si Si O Si O Si O O O O O Si O O O O O O Si O O O O O O O Si O O Si O O O O O Hf O O Hf O O O O O Hf Hf Hf O Hf O O O O Hf O O O Hf O O Hf Hf O O O O O O O Hf O O O Hf Hf Hf O O O O O O O O Hf O O O Hf Hf Hf O Hf O Hf O O Hf O O O O Hf Hf Hf O O O O Ti O O Ti O O O Ti O O O O O Ti O O O Ti Ti Ti Ti O", "tags": "010111010010110100001001011111000111000000000101000011110111110111111000211212212211112222212211112211211212211121122121221121121222211211221221111111111111111111111111", "positions_angstrom": [[8.918, 8.432, 8.41], [5.228, 2.658, 12.899], [9.775, 1.052, 7.176], [8.099, 10.184, 10.092], [2.428, 6.748, 10.799], [7.864, 2.196, 10.498], [4.837, 8.443, 8.008], [10.441, 2.59, 18.139], [6.283, 1.078, 8.623], [0.777, 1.049, 6.588], [8.068, 7.853, 11.958], [5.702, 6.305, 5.579], [0.475, 9.693, 9.835], [5.01, 6.504, 10.014], [7.134, 6.383, 6.451], [4.029, 3.697, 13.171], [3.78, 4.45, 5.324], [2.109, 9.531, 5.464], [1.842, 8.138, 6.305], [5.511, 2.351, 7.978], [1.56, 8.699, 12.201], [2.535, 3.349, 7.278], [4.111, 5.93, 5.975], [8.073, 3.801, 10.48], [6.579, 3.515, 7.755], [4.086, 8.418, 12.117], [0.63, 0.846, 9.86], [5.76, 6.393, 12.696], [2.78, 8.3, 11.185], [9.382, 9.18, 9.796], [4.159, 5.885, 7.599], [8.142, 3.76, 7.477], [2.794, 3.078, 8.847], [10.358, 4.13, 12.752], [2.4, 5.147, 11.056], [0.952, 7.751, 16.125], [8.94, 2.442, 6.876], [2.239, 0.499, 6.162], [9.228, 8.556, 6.819], [8.087, 7.658, 6.05], [5.133, 6.892, 8.442], [8.111, 5.044, 6.452], [3.501, 2.99, 6.013], [4.367, 2.756, 9.047], [4.866, 2.257, 6.503], [9.87, 10.292, 13.543], [2.849, 6.98, 5.656], [6.66, 4.525, 10.829], [3.508, 9.333, 8.337], [3.264, 0.193, 7.443], [6.653, 6.576, 7.994], [2.259, 8.384, 7.874], [9.397, 8.35, 11.191], [3.71, 4.558, 11.818], [1.124, 4.678, 11.939], [5.973, 1.236, 12.733], [0.204, 7.961, 6.362], [2.313, 4.39, 9.634], [9.118, 4.074, 11.703], [7.402, 6.954, 10.8], [5.872, 0.736, 11.175], [0.005, 1.311, 11.263], [8.663, 4.085, 8.988], [7.023, 0.879, 10.058], [3.207, 9.324, 9.95], [8.434, 7.031, 13.28], [6.115, 6.039, 11.144], [1.904, 1.768, 9.429], [10.481, 5.422, 18.323], [9.102, 10.183, 6.567], [2.8, 1.732, 5.231], [9.939, 0.973, 8.796], [10.476, 8.095, 23.342], [0.321, 8.004, 17.64], [7.257, 4.981, 14.885], [6.976, 2.848, 23.345], [3.402, 2.383, 18.099], [1.729, 4.141, 23.716], [3.476, 1.372, 21.955], [1.949, 0.293, 13.8], [10.474, 9.347, 21.759], [3.476, 2.846, 23.343], [5.072, 1.215, 17.903], [0.081, 9.188, 19.56], [3.817, 7.881, 17.775], [8.691, 6.54, 18.394], [8.726, 1.702, 23.769], [3.476, 6.623, 21.957], [6.977, 6.622, 21.957], [8.725, 9.391, 23.717], [8.726, 5.51, 22.244], [1.736, 2.732, 19.874], [10.477, 6.625, 21.953], [1.725, 1.7, 23.767], [1.621, 1.382, 18.295], [5.554, 2.728, 16.491], [2.025, 8.951, 15.597], [0.013, 3.908, 19.688], [3.476, 8.096, 23.344], [5.226, 1.7, 23.768], [5.439, 5.72, 16.469], [1.806, 7.952, 19.709], [10.476, 1.374, 21.956], [5.13, 0.016, 19.907], [8.733, 10.491, 20.124], [5.227, 6.95, 23.769], [5.293, 6.495, 18.491], [6.975, 9.346, 21.76], [10.475, 4.097, 21.762], [6.931, 7.776, 18.165], [6.95, 9.25, 19.575], [8.804, 1.367, 18.539], [6.978, 8.095, 23.344], [1.728, 5.194, 20.147], [8.902, 8.054, 19.676], [5.222, 4.141, 23.717], [8.723, 4.142, 23.719], [1.74, 0.019, 20.062], [6.976, 1.373, 21.957], [5.306, 5.198, 20.136], [8.728, 6.95, 23.769], [5.226, 0.26, 22.244], [8.736, 2.666, 20.083], [5.172, 7.979, 19.938], [3.476, 4.096, 21.759], [3.554, 3.761, 19.634], [7.084, 3.83, 19.705], [1.725, 0.26, 22.241], [3.513, 5.294, 18.336], [5.226, 5.51, 22.244], [5.225, 9.39, 23.717], [8.725, 0.261, 22.244], [6.976, 4.095, 21.761], [0.018, 7.829, 14.792], [3.507, 9.158, 19.635], [1.724, 9.391, 23.715], [1.778, 6.408, 16.365], [8.698, 5.262, 20.113], [3.476, 9.345, 21.76], [10.476, 2.846, 23.345], [1.776, 6.372, 18.401], [1.725, 5.511, 22.244], [1.725, 6.95, 23.769], [5.439, 2.702, 19.453], [10.411, 2.603, 13.481], [6.999, 5.232, 18.209], [9.336, 1.221, 12.671], [5.223, 0.088, 13.596], [10.179, 4.973, 14.098], [6.662, 4.069, 16.565], [4.935, 7.923, 14.883], [2.72, 2.972, 13.737], [5.062, 10.307, 16.339], [0.944, 9.279, 13.776], [7.759, 3.002, 17.703], [8.816, 6.538, 16.409], [10.395, 0.088, 18.138], [7.023, 8.964, 12.497], [3.209, 10.329, 17.925], [5.571, 6.022, 14.67], [1.539, 1.661, 16.203], [7.037, 0.318, 18.198], [4.406, 4.757, 14.317], [5.372, 8.808, 13.263], [3.837, 9.091, 16.372], [1.529, 1.876, 14.498], [8.925, 6.109, 14.717], [7.564, 1.408, 13.099]]}, "structure_after_r2SCAN": {"cell_angstrom": [10.5, 10.5, 29.0], "elements": "O O Si O O O O O O O Si O O O Si Si O O Si Si O O Si Si O O Si O Si Si O Si Si Si Si Si O Si Si O Si O Si O O O O O Si O O O O O O Si O O O O O O O Si O O Si O O O O O Hf O O Hf O O O O O Hf Hf Hf O Hf O O O O Hf O O O Hf O O Hf Hf O O O O O O O Hf O O O Hf Hf Hf O O O O O O O O Hf O O O Hf Hf Hf O Hf O Hf O O Hf O O O O Hf Hf Hf O O O O Ti O O Ti O O O Ti O O O O O Ti O O O Ti Ti Ti Ti O", "tags": "010111010010110100001001011111000111000000000101000011110111110111111000211212212211112222212211112211211212211121122121221121121222211211221221111111111111111111111111", "positions_angstrom": [[8.918, 8.432, 8.41], [5.336, 2.69, 12.885], [9.775, 1.052, 7.176], [8.111, 10.192, 10.028], [2.483, 6.782, 10.814], [7.865, 2.215, 10.48], [4.837, 8.443, 8.008], [10.988, 2.791, 18.115], [6.283, 1.078, 8.623], [0.777, 1.049, 6.588], [8.175, 7.91, 11.94], [5.702, 6.305, 5.579], [0.529, 9.693, 9.742], [5.089, 6.549, 10.028], [7.134, 6.383, 6.451], [4.206, 3.801, 13.185], [3.78, 4.45, 5.324], [2.109, 9.531, 5.464], [1.842, 8.138, 6.305], [5.511, 2.351, 7.978], [1.619, 8.81, 12.163], [2.535, 3.349, 7.278], [4.111, 5.93, 5.975], [8.11, 3.804, 10.491], [6.579, 3.515, 7.755], [4.13, 8.424, 12.153], [0.642, 0.838, 9.851], [5.919, 6.474, 12.673], [2.845, 8.332, 11.198], [9.417, 9.218, 9.759], [4.159, 5.885, 7.599], [8.142, 3.76, 7.477], [2.794, 3.078, 8.847], [10.467, 4.136, 12.697], [2.511, 5.177, 11.044], [1.359, 7.888, 16.096], [8.94, 2.442, 6.876], [2.239, 0.499, 6.162], [9.228, 8.556, 6.819], [8.087, 7.658, 6.05], [5.133, 6.892, 8.442], [8.111, 5.044, 6.452], [3.501, 2.99, 6.013], [4.367, 2.756, 9.047], [4.866, 2.257, 6.503], [10.078, 10.398, 13.751], [2.849, 6.98, 5.656], [6.715, 4.552, 10.842], [3.508, 9.333, 8.337], [3.264, 0.193, 7.443], [6.653, 6.576, 7.994], [2.259, 8.384, 7.874], [9.487, 8.442, 11.175], [3.835, 4.659, 11.84], [1.22, 4.629, 11.846], [6.061, 1.254, 12.744], [0.204, 7.961, 6.362], [2.424, 4.432, 9.615], [9.191, 4.066, 11.69], [7.56, 6.948, 10.794], [5.92, 0.739, 11.194], [0.014, 1.21, 11.286], [8.663, 4.085, 8.988], [7.045, 0.889, 10.053], [3.255, 9.344, 9.95], [8.608, 7.215, 13.312], [6.228, 6.086, 11.125], [1.891, 1.802, 9.444], [11.029, 5.605, 18.301], [9.102, 10.183, 6.567], [2.8, 1.732, 5.231], [9.939, 0.973, 8.796], [11.031, 8.302, 23.309], [0.7, 8.135, 17.602], [7.605, 5.096, 14.79], [7.531, 3.054, 23.311], [3.943, 2.545, 18.066], [2.284, 4.347, 23.683], [4.031, 1.578, 21.922], [2.2, 0.431, 13.715], [11.029, 9.553, 21.725], [4.031, 3.052, 23.309], [5.614, 1.388, 17.879], [0.592, 9.393, 19.547], [4.303, 8.061, 17.75], [9.252, 6.74, 18.377], [9.281, 1.908, 23.736], [4.031, 6.829, 21.924], [7.532, 6.828, 21.923], [9.28, 9.597, 23.683], [9.281, 5.716, 22.211], [2.286, 2.937, 19.846], [11.032, 6.831, 21.92], [2.28, 1.906, 23.734], [2.15, 1.575, 18.279], [6.112, 2.895, 16.472], [2.374, 9.118, 15.553], [0.561, 4.102, 19.663], [4.031, 8.303, 23.311], [5.781, 1.906, 23.735], [5.913, 5.862, 16.452], [2.316, 8.163, 19.636], [11.03, 1.58, 21.923], [5.639, 0.226, 19.826], [9.278, 10.701, 20.089], [5.782, 7.156, 23.735], [5.833, 6.693, 18.458], [7.53, 9.552, 21.727], [11.03, 4.304, 21.729], [7.48, 7.975, 18.134], [7.499, 9.443, 19.533], [9.345, 1.578, 18.505], [7.532, 8.301, 23.31], [2.285, 5.4, 20.11], [9.418, 8.262, 19.674], [5.777, 4.347, 23.684], [9.278, 4.348, 23.685], [2.283, 0.224, 20.036], [7.531, 1.579, 21.924], [5.851, 5.405, 20.102], [9.283, 7.156, 23.736], [5.781, 0.466, 22.21], [9.279, 2.869, 20.054], [5.705, 8.189, 19.891], [4.031, 4.303, 21.726], [4.101, 3.954, 19.604], [7.629, 4.039, 19.675], [2.28, 0.467, 22.208], [4.053, 5.478, 18.302], [5.781, 5.717, 22.211], [5.78, 9.597, 23.684], [9.28, 0.468, 22.21], [7.531, 4.302, 21.728], [0.384, 7.906, 14.786], [4.028, 9.353, 19.611], [2.279, 9.597, 23.682], [2.255, 6.59, 16.327], [9.24, 5.474, 20.071], [4.031, 9.551, 21.726], [11.031, 3.052, 23.311], [2.324, 6.561, 18.364], [2.28, 5.717, 22.211], [2.28, 7.156, 23.736], [5.989, 2.911, 19.402], [10.54, 2.644, 13.471], [7.521, 5.438, 18.185], [9.458, 1.216, 12.774], [5.31, 0.114, 13.62], [10.396, 5.052, 14.004], [7.186, 4.263, 16.545], [5.25, 7.982, 14.856], [2.855, 3.139, 13.734], [5.574, 10.402, 16.372], [1.199, 9.415, 13.791], [8.328, 3.226, 17.668], [9.222, 6.54, 16.388], [10.929, 0.275, 18.114], [7.11, 9.032, 12.401], [3.649, 10.488, 17.868], [5.872, 6.097, 14.644], [1.951, 1.754, 16.16], [7.582, 0.526, 18.171], [4.701, 4.803, 14.342], [5.492, 8.84, 13.224], [4.232, 9.309, 16.387], [1.732, 1.973, 14.477], [9.241, 6.247, 14.676], [7.662, 1.395, 13.101]]}, "run_times": ["melt and quench of 2 cells with the learned potential PET-MAD, 64 runs (168 atoms): 2,288 to 5,323 s each on 4 vCPUs (AMD EPYC, Intel Xeon).", "r²SCAN relaxation, 128 runs (168 atoms): 71 to 881 s each on 16 vCPUs (AMD EPYC, Intel Xeon).", "HSE06 single point, 4 runs (168 atoms): 429 to 846 s each on 16 vCPUs (AMD EPYC, Intel Xeon)."]}